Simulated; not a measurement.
{"formula": "Ca3MnI8", "space_group": "R-3m", "property": "magnetic ground state among collinear orders", "method": {"name": "r²SCAN+U+rVV10 (U = 1.7 eV on Mn)", "program": "dft", "known_error": "On oxides and halides with a U in our tests, it told rightly whether a magnet has a net moment or is an antiferromagnet in 158 of 184, missed measured ordered moments by 0.3 μB on average, and gave an order to 10 of 11 that really have none. Its competing phases and elements may have used any of our builds. Put on one zero, their energies agreed within 0.13 meV per atom in nine of ten, but about one magnetic run in fifty ended in another state."}, "notes": ["The moments are spins alone, and a site's is that within a sphere whose radius is about 0.4 of its atom's shortest bond.", "The values with spin–orbit coupling rest on a further run, with no atom moved and the spins started along c. All the others leave it out.", "In our tests on five chlorides and bromides, the gap in r²SCAN with a U was up to 1.5 eV too narrow.", "With spin–orbit coupling a gap in r²SCAN+U+rVV10 is usually too narrow, so it needn't be nearer the real one than the gap without."], "caution": "Some of these results are doubtful; see the notes after them.", "structure": {"cell": {"a": 8.782, "c": 20.956}, "sites": [["Ca", "9d", 0.5, 0, 0.5], ["Mn", "3b", 0, 0, 0.5], ["I", "6c", 0, 0, 0.252], ["I", "18h", 0.1581, 0.8419, 0.5824]], "relaxed_in": "r²SCAN+U+rVV10 (U = 1.7 eV on Mn)", "starting_structure": "a calculated one from the Alexandria database"}, "values": {"magnetic_order": "antiferromagnetic", "kind_of_order_is_decided_in_this_method": true, "net_moment_μB_per_formula_unit": 0.0, "site_moments_μB": {"Mn": [4.66, -4.66]}, "with_spin_orbit": {"sizes_of_spin_moments_μB": {"Mn": 4.66}}, "without_it_on_the_same_k_points": {"sizes_of_spin_moments_μB": {"Mn": 4.66}}, "list_of_orders": [{"order": "the ground state's order (spins opposed in 2/3 of the Mn–Mn pairs at 8.63 Å)", "energy_meV_per_magnetic_atom": -1.0}, {"order": "spins opposed in 1/3 of the Mn–Mn pairs at 8.63 Å", "energy_meV_per_magnetic_atom": -0.7}, {"order": "spins opposed in all of the Mn–Mn pairs at 8.63 Å", "energy_meV_per_magnetic_atom": -0.7}, {"order": "parallel spins", "energy_meV_per_magnetic_atom": 0}]}, "ground_state": {"method": "r²SCAN+U+rVV10", "program": "dft", "energy_above_hull_meV_per_atom": 12}, "notes_on_the_results": {"notes": ["By their coarse meshes of k-points, the list's energies can be several meV off.", "The crystal's relaxation began in space group C2/m with 12 atoms in the primitive cell, and ended within 0.03 Å of the higher symmetry of space group R-3m.", "Spins are opposed in 2/3 of the Mn–Mn pairs at 8.63 Å and in 2/3 at 8.78 Å. The spins form alternating (1 −1 2) layers, 6.2 Å apart. With its spins parallel, the net moment is 5.00 μB per formula unit, which counts the spin outside the spheres too. The spins lie 8.6 Å or more apart and hardly couple, so they would be paramagnetic at all but the lowest temperatures.", "This is the lowest state found from eight collinear starts. The list's distances and energies, per Mn, are from rougher runs with fewer k-points, on the structure relaxed from parallel spins. With the two compared states relaxed and with the full k-points, this state lies 1.0 meV per Mn below parallel spins.", "The ground state's band edges weren't searched for again with spin–orbit coupling, so its gap with that may be too wide."]}}